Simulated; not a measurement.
{"formula": "SrRhZnSn2", "space_group": "P4/nmm", "property": "orbital make-up of the electronic states", "method": {"name": "r²SCAN, with Löwdin's projections of the states", "program": "our DFT code", "known_error": "In our tests on 61 crystals, our DFT code and VASP agreed within 0.05 eV on a centre and 1 point on a share nine times in ten, but another choice of orbitals often changes a share by 10 to 60% of itself, and typically moves a centre by 0.1 eV, or by 0.3 for an early metal's d and 0.7 for a metal's p."}, "notes": ["Our DFT code projects the states on free atoms' orbitals, made orthogonal by Löwdin's method, and our own script averages over energy, so counts and shares are approximate.", "A shell's centre is the mean energy of the middle 80% of its filled states, over all its element's atoms, and its marks are the means around their 10% and 90% points. Its count includes its share of the bonds, so a formally empty shell has one too.", "In our tests against measurement (in arXiv:1505.05245 and arXiv:2007.11150), r²SCAN put the d states of Zn and Cd 1.6 to 3.2 eV too high.", "Energies are from the Fermi level, and states are counted down to −12 eV, or −17 for Zn 3d, Sn 5s and Sn 5p. A shell may have gaps between its marks, so its centre is a mean and needn't be a level. Weight in a distant band can pull a mark far out, and the centre too.", "Densities of states are of both spins, and are converged to about 5%, except beside narrow peaks and in dips. Those at the Fermi level are averaged over about 0.1 eV, so beside a steep edge they take in its tail.", "The rest of the states lies in shells that aren't named, such as most elements' outer s, or in no orbital, as between the atoms. Most metals' empty p shells aren't projected on, so their neighbours' counts and shares take in part of that weight.", "The empty d shell of Sr is projected on for the shares, and not for the counts.", "The d shell of Sr is wide enough to take in part of the neighbours' states, so its weight at the Fermi level can be too high.", "These states are calculated without spin–orbit coupling, which would split Sn 5p."], "values": {"filled_shells": {"Rh 4d": {"electrons_per_atom": 8.6, "centre_eV": -2.31, "lower_mark_eV": -4.0, "upper_mark_eV": -1.0}, "Zn 3d": {"electrons_per_atom": 10.0, "centre_eV": -7.5, "lower_mark_eV": -7.8, "upper_mark_eV": -7.2}, "Sn 5s": {"electrons_per_atom": 1.5, "centre_eV": -7.6, "lower_mark_eV": -9.3, "upper_mark_eV": -3.2}, "Sn 5p": {"electrons_per_atom": 3.2, "centre_eV": -2.67, "lower_mark_eV": -5.5, "upper_mark_eV": -0.5}}, "states_at_the_fermi_level_per_eV_per_atom": 0.41, "mean_states_per_eV_per_atom_in_ranges_from_the_fermi_level": {"−1.5 to 0 eV": 0.57, "−0.3 to 0 eV": 0.45, "0 to 0.3 eV": 0.36, "0 to 1.5 eV": 0.35}, "shares_at_the_fermi_level_percent": {"Sn 5p": 41, "Rh 4d": 26, "Sr 4d": 17, "Sn 5s": 4, "the rest": 12}, "states_at_the_fermi_level_per_eV_per_atom_of_its_element": {"Sr 4d": 0.36, "Rh 4d": 0.54, "Zn 3d": 0.008, "Sn 5s": 0.039, "Sn 5p": 0.42}}, "structure": {"origin_choice": 2, "cell": {"a": 4.607, "c": 10.963}, "sites": [["Sr", "2c", 0.25, 0.25, 0.2499], ["Rh", "2c", 0.25, 0.25, 0.6188], ["Zn", "2a", 0.75, 0.25, 0], ["Sn", "2b", 0.75, 0.25, 0.5], ["Sn", "2c", 0.25, 0.25, 0.8564]], "relaxed_in": "r²SCAN", "starting_structure": "a calculated one from the Open Quantum Materials Database"}, "ground_state": {"method": "r²SCAN", "program": "our DFT code", "energy_above_hull_meV_per_atom": 40, "magnetic_order": "none"}, "notes_on_the_results": {"notes": ["Within 1.5 eV of the Fermi level the density of states, per eV and atom and averaged over about 0.1 eV, is highest (0.76) at −1.25 eV. Within 1.5 eV of the Fermi level it is lowest (0.28) at +1.25 eV."]}, "run_times": {"this_property": ["Our DFT code, r²SCAN single point with density of states, 2 runs (10 atoms, 256 k-points, 1,176-point k-mesh for the density of states): 21 to 28 s each on 16 vCPUs (AMD EPYC).", "Of these, the runs added for the analysis of the shells (methods run: r²SCAN) used 5.6 vCPU-minutes.", "Of these, the runs added for the analysis of the Fermi level (methods run: r²SCAN) used 7.5 vCPU-minutes.", "A calculation may also rest on runs that weren't added for it."]}}